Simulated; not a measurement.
{"material": "amorphous SiO₂/largely crystalline HfO₂ with an oxide layer of 75% Dy and 25% Tl", "family": "dipole layers between amorphous silica and largely crystalline hafnia", "design": {"dopant": "Tl", "codopant": "Dy", "share": 75}, "added_cations_1e14_per_cm2": {"Dy": 5.44, "Tl": 1.81}, "method": "Learned potentials made this structure. NEP89 quenched the two films, and PET-MAD relaxed them, and then, with every mass set to 25 u, melted the middle of the stack at 5000 K, held it at 3200 K for 4.5 ps, cooled it to 1400 K in 9 ps and then to 100 K, and relaxed it. r²SCAN in our DFT code at 500 eV (PAW, Γ point, dipole correction) then relaxed it for up to 12 steps, towards 0.12 eV/Å. Atoms tagged 0 stayed where the potentials put them, and those tagged 2 moved as one body. The undoped stacks' and crystalline oxides' values were calculated beforehand in our DFT code, with the same PAW files. A threshold shift is the vacuum step of a blank, which is the same stack with a layer of HfO₂, less this stack's. The learned potential is poor for open 4f shells, so it melted Y in place of Dy, and only the DFT relaxation tells the two apart. There Dy is trivalent, with its 4f electrons held in the core, so their levels are left out of the gap.", "check_against_measurements": "This method missed its check: for six elements, differences between mean shifts were 0.32 V off, where 0.25 was allowed and predicting no change gives 0.44. That supports a large change's direction, and not its size. The other quantities are unchecked. Measured with Dy alone, in other stacks: about −0.25 V from a 1 nm cap, of which an unknown share reached the interface (Van Elshocht et al., Journal of Vacuum Science and Technology B 27, 209, 2009). No measured shift was compared for Tl.", "limits": "There is no silicon channel, gate metal or fixed charge, and the layer was put at the interface by hand. The potentials have no explicit long-range electrostatics. PET-MAD's energies favour large dipoles more than r²SCAN's do, so it probably exaggerates differences between layers. The slab's free faces can set its gap. The melt's height is fixed by an assumed volume for each oxide, which the added thickness mostly repeats.", "note": "This is one small glass. Its step scatters from glass to glass by 0.6 to 1.2 V, depending on the layer, so only the mean of many is a prediction. A state's shares are as our DFT code divides it among the atoms, and another division would give other shares.", "caution": "Some of these results are doubtful; see the notes after them.", "zero_of_the_shifts": "The blank only adds HfO₂ to HfO₂, which should shift nothing, yet its vacuum step lies 0.26 ± 0.05 V from that of the stack with no layer, for an unknown cause. So the zero of these shifts is unsure by about that much, and those from the blank were mostly more negative than the measured ones.", "threshold_shift_of_all_cells_V": {"mean": -0.504, "standard_error": 0.078, "cells": 124, "mean_from_the_stack_with_no_layer": -0.222}, "r2SCAN": {"vacuum_step_hafnia_less_silica_eV": -0.55, "slab_gap_eV": 3.934, "highest_filled_state_shares": {"O": 0.73, "Si": 0.0, "Hf": 0.02, "Dy": 0.02, "Tl": 0.22}, "lowest_empty_state_shares": {"O": 0.47, "Si": 0.01, "Hf": 0.48, "Dy": 0.03, "Tl": 0.01}, "threshold_shift_V": -0.975, "largest_force_left_eV_per_angstrom": 0.075, "dopants": {"Dy": {"effective_coordination_number": 5.29, "oxygen_bond_angstrom": 2.233, "share_of_its_oxygens_on_Si": 0.21, "share_of_its_oxygens_on_Hf": 0.79}, "Tl": {"effective_coordination_number": 4.48, "oxygen_bond_angstrom": 2.738, "share_of_its_oxygens_on_Si": 0.27, "share_of_its_oxygens_on_Hf": 0.73}}, "Si_O_Si_bridges": 45, "oxygens_on_one_Si": 6, "O_O_bonds": 0}, "structure_from_the_learned_potentials": {"cell_angstrom": [10.5, 10.5, 29.0], "elements": "O Si Si O O O Si O O O O Si O Si Si O Si Si O O O Si Si O O O O O O O O O Si O O O Si Si O O O Si O O O O Si O Si O Si O O O O Si O O Si Si O O Si Si O O Si O Si O O O Hf O O Hf O O Hf O O O Hf Hf Hf O O Hf O O Hf O O Hf O O O Hf O O O O O O Hf Hf O O O O O O O O O O O Hf Hf O O O O O O Hf Hf O O Hf O O Hf Hf Hf O O O O Hf O Hf Hf Hf Dy O O O Dy Tl O Dy Dy O Dy Dy O Tl O O O O", "tags": "110111100111101011111011101101111001010000000011000001100111110010010000122122112221122122111222111111122111211212221221112122122211222221111221111111111111111111", "positions_angstrom": [[1.318, 2.514, 9.724], [1.763, 8.024, 9.282], [0.545, 3.571, 8.795], [2.102, 0.786, 11.499], [0.099, 4.715, 9.903], [0.033, 2.256, 12.233], [6.505, 3.037, 11.02], [4.433, 6.752, 5.208], [5.133, 9.379, 5.704], [8.602, 9.243, 10.667], [4.855, 5.507, 9.443], [10.166, 6.195, 10.392], [8.744, 0.303, 12.847], [8.955, 9.348, 6.844], [5.394, 9.964, 12.142], [5.259, 4.156, 5.264], [0.326, 7.722, 12.872], [8.33, 9.33, 12.28], [1.147, 8.946, 12.15], [5.563, 2.043, 10.098], [8.642, 2.624, 14.079], [8.358, 6.497, 8.098], [2.443, 9.702, 11.552], [7.927, 2.409, 11.556], [5.748, 3.63, 12.298], [4.256, 7.725, 7.645], [8.718, 6.44, 9.688], [10.457, 6.364, 12.0], [6.817, 6.023, 8.022], [5.559, 0.834, 12.901], [9.302, 8.318, 13.127], [6.73, 9.026, 12.542], [5.928, 0.612, 9.4], [9.848, 2.943, 7.821], [9.446, 10.3, 8.058], [1.23, 4.376, 14.944], [4.066, 5.213, 5.642], [0.805, 1.579, 10.95], [5.896, 3.523, 7.674], [5.955, 1.586, 5.749], [10.474, 4.151, 5.531], [6.244, 3.152, 6.128], [1.408, 8.662, 7.882], [2.59, 8.597, 5.641], [10.284, 9.016, 5.919], [8.441, 7.936, 7.418], [8.982, 1.897, 12.649], [10.157, 0.675, 10.303], [6.064, 0.06, 6.362], [7.864, 3.404, 5.942], [1.165, 8.214, 6.348], [2.559, 4.74, 5.194], [1.379, 4.453, 7.698], [7.542, 0.695, 9.364], [3.813, 9.362, 12.406], [1.242, 4.994, 6.146], [0.971, 6.608, 6.177], [2.565, 6.622, 9.287], [8.727, 2.18, 15.707], [8.935, 10.436, 9.586], [5.417, 10.015, 10.491], [6.999, 4.176, 9.968], [9.262, 3.897, 6.606], [3.867, 6.323, 8.435], [2.611, 9.141, 10.057], [5.434, 0.229, 7.862], [4.122, 8.143, 6.047], [0.369, 7.563, 9.884], [6.134, 4.733, 8.736], [9.126, 5.378, 7.248], [7.634, 10.082, 6.205], [3.843, 5.244, 7.241], [5.265, 10.012, 19.664], [5.247, 7.581, 21.989], [5.246, 10.304, 21.796], [1.516, 6.066, 15.774], [8.746, 7.58, 21.988], [6.998, 5.095, 23.75], [4.722, 4.704, 16.229], [6.872, 0.942, 20.074], [8.749, 10.304, 21.796], [10.496, 2.654, 23.8], [8.746, 3.802, 23.377], [8.801, 4.893, 19.695], [8.622, 10.134, 19.609], [3.496, 5.095, 23.75], [8.745, 2.33, 21.988], [1.709, 4.987, 19.62], [3.496, 7.903, 23.802], [6.996, 2.653, 23.806], [0.243, 1.968, 18.243], [6.954, 8.93, 20.076], [8.903, 1.255, 18.336], [8.748, 9.051, 23.379], [10.497, 7.903, 23.802], [10.497, 10.346, 23.753], [7.979, 9.416, 17.824], [2.88, 9.005, 14.862], [4.101, 2.99, 15.3], [7.378, 1.204, 15.787], [0.014, 3.728, 19.203], [6.928, 6.116, 20.196], [0.04, 6.073, 20.193], [10.496, 5.096, 23.75], [1.747, 3.801, 23.377], [5.264, 4.756, 19.666], [2.012, 2.952, 17.426], [2.078, 5.876, 17.838], [6.996, 10.344, 23.753], [3.564, 0.918, 20.176], [8.529, 5.856, 18.046], [8.748, 5.055, 21.793], [2.481, 8.22, 16.664], [1.747, 10.304, 21.796], [5.247, 5.055, 21.794], [5.247, 2.33, 21.99], [7.092, 3.72, 19.589], [5.247, 3.802, 23.377], [6.996, 6.466, 22.277], [10.15, 6.629, 15.867], [7.15, 7.452, 16.11], [1.831, 0.628, 18.177], [1.747, 2.329, 21.988], [4.758, 9.254, 14.932], [3.497, 2.654, 23.803], [3.496, 1.215, 22.278], [3.514, 2.057, 18.495], [6.997, 7.903, 23.804], [1.746, 5.055, 21.794], [1.747, 9.051, 23.378], [0.152, 1.044, 20.156], [3.491, 6.221, 20.059], [10.496, 6.465, 22.276], [5.248, 9.051, 23.379], [10.495, 1.215, 22.277], [1.746, 7.581, 21.986], [3.496, 10.345, 23.754], [3.28, 8.864, 19.594], [2.161, 0.251, 14.778], [1.561, 9.954, 19.776], [10.376, 9.048, 19.377], [6.996, 1.215, 22.279], [3.496, 6.466, 22.276], [3.568, 7.43, 18.213], [6.434, 9.488, 16.164], [5.105, 0.78, 18.01], [3.615, 6.062, 15.384], [8.331, 3.436, 16.637], [6.924, 2.124, 18.127], [5.068, 6.05, 12.964], [5.218, 8.645, 17.977], [7.069, 7.448, 18.423], [8.29, 5.638, 15.909], [10.258, 1.758, 16.083], [5.907, 2.496, 14.17], [1.894, 2.385, 15.273], [1.408, 7.47, 14.073], [10.101, 9.093, 16.427], [3.362, 3.652, 19.79], [5.134, 5.977, 17.988], [5.037, 3.431, 17.924], [6.293, 4.624, 15.1]]}, "structure_after_r2SCAN": {"cell_angstrom": [10.5, 10.5, 29.0], "elements": "O Si Si O O O Si O O O O Si O Si Si O Si Si O O O Si Si O O O O O O O O O Si O O O Si Si O O O Si O O O O Si O Si O Si O O O O Si O O Si Si O O Si Si O O Si O Si O O O Hf O O Hf O O Hf O O O Hf Hf Hf O O Hf O O Hf O O Hf O O O Hf O O O O O O Hf Hf O O O O O O O O O O O Hf Hf O O O O O O Hf Hf O O Hf O O Hf Hf Hf O O O O Hf O Hf Hf Hf Dy O O O Dy Tl O Dy Dy O Dy Dy O Tl O O O O", "tags": "110111100111101011111011101101111001010000000011000001100111110010010000122122112221122122111222111111122111211212221221112122122211222221111221111111111111111111", "positions_angstrom": [[1.203, 2.507, 9.834], [1.716, 8.037, 9.297], [0.545, 3.571, 8.795], [1.898, 0.734, 11.688], [0.078, 4.72, 9.86], [-0.182, 2.184, 12.361], [6.398, 3.036, 11.023], [4.433, 6.752, 5.208], [5.133, 9.379, 5.704], [8.45, 9.23, 10.575], [4.849, 5.502, 9.425], [10.116, 6.168, 10.368], [8.564, 0.203, 12.804], [8.955, 9.348, 6.844], [5.284, 9.89, 12.012], [5.259, 4.156, 5.264], [0.117, 7.602, 12.864], [8.155, 9.259, 12.185], [1.146, 8.757, 12.314], [5.475, 2.044, 10.072], [8.179, 2.432, 14.099], [8.358, 6.497, 8.098], [2.317, 9.657, 11.638], [7.81, 2.353, 11.502], [5.619, 3.572, 12.297], [4.256, 7.725, 7.645], [8.674, 6.429, 9.686], [10.355, 6.258, 11.975], [6.817, 6.023, 8.022], [5.416, 0.722, 12.834], [9.114, 8.223, 12.994], [6.572, 8.92, 12.46], [5.909, 0.646, 9.374], [9.848, 2.943, 7.821], [9.446, 10.3, 8.058], [0.52, 4.131, 14.975], [4.066, 5.213, 5.642], [0.653, 1.568, 11.059], [5.896, 3.523, 7.674], [5.955, 1.586, 5.749], [10.474, 4.151, 5.531], [6.244, 3.152, 6.128], [1.408, 8.662, 7.882], [2.59, 8.597, 5.641], [10.284, 9.016, 5.919], [8.441, 7.936, 7.418], [8.727, 1.807, 12.681], [10.066, 0.641, 10.356], [6.064, 0.06, 6.362], [7.864, 3.404, 5.942], [1.165, 8.214, 6.348], [2.559, 4.74, 5.194], [1.379, 4.453, 7.698], [7.52, 0.774, 9.297], [3.764, 9.296, 12.265], [1.242, 4.994, 6.146], [0.971, 6.608, 6.177], [2.577, 6.672, 9.298], [8.121, 1.879, 15.692], [8.866, 10.452, 9.561], [5.422, 9.984, 10.386], [6.96, 4.157, 9.98], [9.262, 3.897, 6.606], [3.867, 6.323, 8.435], [2.394, 9.24, 10.091], [5.434, 0.229, 7.862], [4.122, 8.143, 6.047], [0.331, 7.539, 9.894], [6.134, 4.733, 8.736], [9.126, 5.378, 7.248], [7.634, 10.082, 6.205], [3.843, 5.244, 7.241], [4.565, 9.588, 19.652], [4.529, 7.127, 21.968], [4.527, 9.85, 21.775], [0.811, 5.771, 15.861], [8.028, 7.126, 21.967], [6.28, 4.64, 23.729], [3.999, 4.324, 16.291], [6.166, 0.525, 20.031], [8.031, 9.85, 21.775], [9.778, 2.2, 23.779], [8.028, 3.348, 23.356], [8.106, 4.493, 19.669], [7.936, 9.726, 19.595], [2.777, 4.641, 23.73], [8.026, 1.876, 21.967], [1.002, 4.551, 19.639], [2.777, 7.449, 23.782], [6.278, 2.199, 23.785], [-0.429, 1.557, 18.204], [6.253, 8.503, 20.061], [8.235, 0.835, 18.293], [8.03, 8.597, 23.358], [9.779, 7.449, 23.781], [9.779, 9.891, 23.732], [7.232, 9.04, 17.807], [2.144, 8.719, 15.156], [3.442, 2.752, 15.132], [6.768, 0.918, 15.719], [-0.671, 3.309, 19.162], [6.228, 5.684, 20.17], [-0.68, 5.636, 20.176], [9.777, 4.641, 23.73], [1.029, 3.347, 23.356], [4.59, 4.316, 19.671], [1.385, 2.529, 17.343], [1.325, 5.488, 17.885], [6.278, 9.89, 23.732], [2.902, 0.492, 20.143], [7.834, 5.497, 18.032], [8.03, 4.6, 21.772], [1.657, 7.99, 16.924], [1.029, 9.85, 21.775], [4.529, 4.601, 21.773], [4.529, 1.876, 21.969], [6.41, 3.296, 19.545], [4.529, 3.347, 23.356], [6.278, 6.012, 22.256], [9.472, 6.4, 15.881], [6.432, 7.152, 16.012], [1.15, 0.238, 18.202], [1.029, 1.875, 21.967], [4.047, 8.755, 14.964], [2.778, 2.2, 23.782], [2.778, 0.76, 22.258], [2.834, 1.622, 18.465], [6.279, 7.449, 23.783], [1.027, 4.601, 21.773], [1.028, 8.597, 23.357], [-0.569, 0.591, 20.131], [2.774, 5.782, 20.06], [9.777, 6.011, 22.255], [4.529, 8.597, 23.358], [9.777, 0.761, 22.256], [1.028, 7.127, 21.965], [2.778, 9.891, 23.733], [2.596, 8.432, 19.64], [1.574, -0.008, 14.882], [0.85, 9.503, 19.748], [9.66, 8.616, 19.338], [6.277, 0.761, 22.258], [2.778, 6.012, 22.255], [2.863, 6.99, 18.252], [5.686, 9.244, 16.234], [4.442, 0.346, 17.924], [2.943, 5.884, 15.718], [7.711, 3.1, 16.662], [6.263, 1.718, 18.086], [4.96, 6.61, 13.78], [4.495, 8.24, 17.967], [6.331, 7.05, 18.398], [7.66, 5.312, 15.927], [9.636, 1.424, 16.074], [5.388, 2.424, 14.08], [1.255, 2.131, 15.192], [0.92, 7.241, 14.227], [9.31, 8.806, 16.343], [2.651, 3.212, 19.749], [4.464, 5.566, 18.046], [4.353, 3.011, 17.898], [5.634, 4.36, 15.286]]}, "notes_on_the_results": {"known_limit": "Where our DFT code holds a lanthanide's 4f shell in the core, it uses pslibrary's PAW files with an added f projector. That projector was set by agreement with VASP, so a repeat in VASP isn't wholly independent. "}, "run_times": ["melt and quench of 2 cells with the learned potential PET-MAD, 64 runs (162 atoms): 2,609 to 7,715 s each on 4 vCPUs (AMD EPYC, Intel Xeon).", "r²SCAN relaxation in our DFT code, 124 runs (162 atoms): 99 to 851 s each on 16 vCPUs (AMD EPYC, Intel Xeon).", "HSE06 single point in our DFT code, 4 runs (162 atoms): 441 to 795 s each on 16 vCPUs (AMD EPYC, Intel Xeon)."]}